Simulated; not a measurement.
{"formula": "Cu2TiTe3", "space_group": "C2/m", "property": "point defect", "of": {"defect": "Cu on Ti's site"}, "method": {"name": "r²SCAN supercell at one k-point, searched from several starting structures in PBEsol, corrected for its size, and set against HSE06's band edges", "program": "VASP 6.6.1, with our DFT code for the band edges and the permittivity, and pydefect 0.10.1 for the correction", "known_error": "This sort of defect wasn't checked systematically, but donors' levels deeper than 0.1 eV were 0.4 eV from measured ones on average, and anion vacancies' 0.6 eV; formation energies were 0.5 eV off for Schottky and Frenkel pairs, nearly all in halides, and a like calculation of neutral oxygen vacancies was 0.8 eV off; those tests had no host whose gap r²SCAN closes."}, "notes": ["Charges from −1 to −3 were calculated, in a supercell of 48 atoms whose images lie 10.8 Å apart. There, at one mean-value k-point, away from Γ, VASP relaxed eleven defect structures with PBEsol, and then, with r²SCAN, the best at each charge that the defect held. A relaxation stops, often at its first step in the second functional, once it is predicted to gain under 4 meV more in the first or 8 meV in the second, and that gain is counted. One that runs out of steps may have up to 50 meV left. The size correction (after Kumagai and Oba) uses a static permittivity of 14 to 35 by axis, from our DFT code's perturbation theory with r²SCAN. That functional gives this crystal next to no gap, so the permittivity is a rough one, from a coarse k-mesh that avoids the points of high symmetry.", "Where Cu has a partly filled d or f shell, its levels are less sure, since r²SCAN misplaces such a shell.", "Only the nearest neighbours are listed, so longer bonds may be left out.", "The remaining notes are on the crystal's structure and ground state.", "r²SCAN puts Cu's and Ag's filled d levels too high, so such a compound's gap is typically 0.6 to 1.1 eV too narrow, and can close."], "caution": "Some of these results are doubtful; see the notes after them.", "values": {"host_band_gap_eV": 0.4, "stable_charges": [-1, -2], "further_charges_may_be_stable": true, "transition_levels": [{"charges": "-1/-2", "above_valence_band_eV": null, "below_conduction_band_eV": null}], "formation_energy_with_fermi_level_at_valence_band_top_eV": {"-1": null, "-2": 1.25, "-3": 1.71}, "formation_energy_with_fermi_level_in_mid_gap_eV": 0.86, "growth_for_these_energies": {"favours_the_defect": "most", "chemical_potentials_from_elements_at_0_K_eV": {"Cu": -0.01, "Ti": -2.3}, "in_equilibrium_with": ["solid Cu₃TiTe₄ from OQMD"]}, "opposite_growth": {"chemical_potentials_from_elements_at_0_K_eV": {"Cu": 0.0, "Ti": -1.55}, "in_equilibrium_with": ["elemental Cu", "solid TiTe₂ from the Materials Project"], "adds_to_formation_energy_eV": 0.74}, "unpaired_electrons": {"-2": 1}}, "structure": {"cell": {"a": 19.987, "b": 4.003, "c": 7.179, "beta": 97.69}, "sites": [["Cu", "4i", 0.0456, 0, 0.1521], ["Cu", "4i", 0.2852, 0, 0.575], ["Ti", "4i", 0.3537, 0, 0.9393], ["Te", "4i", 0.0859, 0, 0.8317], ["Te", "4i", 0.2481, 0, 0.2117], ["Te", "4i", 0.4158, 0, 0.6369]], "relaxed_in": "r²SCAN", "starting_structure": "a measured one from the Crystallography Open Database"}, "ground_state": {"method": "r²SCAN", "program": "our DFT code", "energy_above_hull_meV_per_atom": 0, "magnetic_order": "none"}, "notes_on_the_results": {"notes": ["Aligned by the mean electrostatic potential, HSE06's valence-band top lies 0.25 eV below r²SCAN's, and its conduction-band bottom 0.11 eV above r²SCAN's, whose gap is 0.04 eV with the supercell's settings. Since its bands meet or nearly do, r²SCAN's edges needn't be the same states as HSE06's, so whatever rests on them is rough. Spin–orbit coupling is left out, and may narrow that gap by up to a few tenths of an eV. Unless it is said below, a deep level stays put while those edges move, so its depth changes by that edge's shift.", "The level (−1/−2) isn't given: a further hole may well be held like the one before it, but this method can't show how deeply. It isn't known whether the defect can turn positive.", "At a charge of −2, with one unpaired electron and 38% of the atoms' spin on two Te, one Cu and two Ti, it has 5 Te at 2.59 to 3.12 Å and 2 Cu at 2.65 Å, where Ti had 6 Te at 2.64 to 3.06 Å and 3 Cu at 2.79 to 2.97 Å (of which 1 Cu is now 3.40 Å away and 1 Te is now 3.42 Å away), and lies 0.4 Å off the site.", "At a charge of −3 it or the atoms near it can rearrange, but the best such structure that was found misses being stable by 0.06 eV where it comes nearest: it has 2 Cu at 2.49 to 2.53 Å and 3 Te at 2.53 to 2.56 Å, where Ti had 6 Te at 2.64 to 3.06 Å and 3 Cu at 2.79 to 2.97 Å (of which 1 Cu is now 3.27 Å away and 3 Te are now 3.68 to 3.78 Å away), and lies 1.0 Å off the site.", "These further numbers aren't settled. By r²SCAN's own states, at −1, −2 and −3, (−1/−2) lies 0.07 eV inside the valence band. A carrier in a wide orbital is counted from its band edge there, and moves with it from r²SCAN to HSE06. The energy of so spread a hole depends on the cell. At its one k-point, the perfect crystal's highest filled level lies 0.19 eV below the valence-band top.", "The closed shell at a charge of −3 didn't come out stable, but may be, since in r²SCAN the size correction and the valence-band top's move to HSE06's come to over two thirds of its level's height. Whether a charge more positive than −1 is stable isn't known, since that turns on an energy that this method can't give.", "These numbers aren't settled, and are only for information. With the Fermi level at the valence-band top, the formation energy came out at 1.19 eV or less at a charge of 0 and 1.20 eV or less at −1. A bound isn't a run's energy, but that of the next charge with a weakly bound carrier added.", "The remaining notes are on the crystal's structure and ground state.", "Spin–orbit coupling takes the ground state's density of states at the Fermi level from 0.03 to 0.06 per eV per atom."]}, "run_times": {"this_property": ["Our DFT code, r²SCAN single point (12 atoms, 36 k-points): 7 s on 4 vCPUs (Intel Xeon 6975P-C).", "Our DFT code, HSE06 single point with band energies, 4 runs (12 atoms, 64 k-points): from 3.5 min (bands at 11 k-points) to 7.4 min (bands at 9 k-points) on 16 vCPUs, summing to 22 min.", "Our DFT code, HSE06 single point (12 atoms, 64 k-points): 2.6 min on 16 vCPUs (AMD EPYC).", "Our DFT code, r²SCAN single point with band energies (12 atoms, 80 k-points, bands at 4 k-points): 19 s on 4 vCPUs (AMD EPYC).", "Our DFT code, r²SCAN DFPT permittivity and Born charges with their ground state (12 atoms, 36 k-points): 3.2 min on 16 vCPUs (AMD EPYC).", "Our DFT code, r²SCAN DFPT Γ-point phonons with their ground state (12 atoms, 36 k-points): 15 min on 16 vCPUs (AMD EPYC).", "pydefect, finite-size charge corrections, 14 runs: 2 to 3 s each on 4 vCPUs, summing to 34 s.", "Its runs, timed or not, include those on the perfect crystal, and any on an element, but not those behind its hull of competing phases."]}}